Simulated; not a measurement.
{"formula": "BaMg7Zn5", "space_group": "Imm2", "property": "plasma frequency and Fermi velocity", "method": {"name": "r²SCAN", "program": "The DFT code and BoltzTraP2 26.3.1", "known_error": "In our tests on 28 metals, its plasma frequencies missed the measured ones by 13% in the median and were mostly too high, most of all in the magnets Fe and FeSn, at 1.7 and 2.6 times the measured."}, "notes": ["BoltzTraP2 interpolated the bands from 2702 irreducible k-points. The sums over the Fermi surface are at 300 K, without spin–orbit coupling. The plasma frequency is Drude's, unscreened. All electrons are taken to have one mean free path λ, which isn't calculated. Correlations that make electrons heavier are left out."], "values": {"plasma_frequency_eV": 4.21, "rms_fermi_velocity_1e5_m_per_s": 6.43, "resistivity_times_mean_free_path_1e-16_ohm_m2": 19.3, "lowest_plasma_frequency_eV": 3.57, "highest_plasma_frequency_eV": 5.21, "resistivity_times_mean_free_path_along_best_axis_1e-16_ohm_m2": 13.4, "resistivity_times_mean_free_path_along_worst_axis_1e-16_ohm_m2": 25.0}, "structure": {"cell": {"a": 5.446, "b": 9.847, "c": 9.939}, "sites": [["Ba", "2a", 0, 0, 0], ["Mg", "2a", 0, 0, 0.3445], ["Mg", "2a", 0, 0, 0.6413], ["Mg", "2b", 0, 0.5, 0.2692], ["Mg", "4d", 0, 0.2854, 0.4991], ["Mg", "4d", 0, 0.3531, 0.9908], ["Zn", "2b", 0, 0.5, 0.7196], ["Zn", "8e", 0.2486, 0.2554, 0.7471]], "relaxed_in": "r²SCAN", "starting_structure": "a calculated one from the Alexandria database"}, "ground_state": {"method": "r²SCAN", "program": "dft", "energy_above_hull_meV_per_atom": 34, "magnetic_order": "none"}, "notes_on_the_results": {"notes": ["The plasma frequency is 5.21 eV along a, 3.66 along b and 3.57 along c, with a root mean square of 4.21. On their own k-mesh, these sums have 0.34 states per eV and atom at the Fermi level.", "The resistivity times λ is 13.4 × 10⁻¹⁶ Ω m² along a, 24.6 along b and 25.0 along c, with a harmonic mean of 19.3."]}, "run_times": {"this_property": ["r²SCAN single point with band energies, 10 runs (13 atoms, 160 k-points): from 14 s (bands at 59 k-points) to 75 s (bands at 1,351 k-points) on 16 vCPUs (AMD EPYC), summing to 6.8 min.", "BoltzTraP2, band interpolation and Boltzmann transport, 5 runs (13 atoms, 6 bands): from 6 s (59 irreducible k-points) to 58 s (2,702 irreducible k-points) on 4 vCPUs (AMD EPYC), summing to 95 s.", "Together these used 1.9 vCPU-hours."]}}